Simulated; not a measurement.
{"material": "amorphous SiO₂/largely crystalline HfO₂ with an oxide layer of 75% U and 25% Yb", "family": "dipole layers between amorphous silica and largely crystalline hafnia", "design": {"dopant": "U", "codopant": "Yb", "share": 25}, "added_cations_1e14_per_cm2": {"U": 5.44, "Yb": 1.81}, "method": "Learned potentials made this structure. NEP89 quenched the two films, and PET-MAD relaxed them, and then, with every mass set to 25 u, melted the middle of the stack at 5000 K, held it at 3200 K for 4.5 ps, cooled it to 1400 K in 9 ps and then to 100 K, and relaxed it. r²SCAN in VASP at 420 eV (PAW, Γ point, dipole correction) then relaxed it for up to 12 steps, towards 0.12 eV/Å. Atoms tagged 0 stayed where the potentials put them, and those tagged 2 moved as one body. A threshold shift is the vacuum step of a blank, which is the same stack with a layer of HfO₂, less this stack's. The learned potential is poor for open 4f shells, so it melted Lu in place of Yb, and only the DFT relaxation tells the two apart. There Yb is trivalent, with its 4f electrons held in the core, so their levels are left out of the gap. Our DFT code has no PAW file of Eu, Gd or Yb with 4f in the core, so VASP calculated these cells. The undoped ones are our DFT code's.", "check_against_measurements": "This method missed its check: for six elements, differences between mean shifts were 0.32 V off, where 0.25 was allowed and predicting no change gives 0.44. That supports a large change's direction, and not its size. The other quantities are unchecked. No measured shift was compared for U. No measured shift was compared for Yb.", "limits": "There is no silicon channel, gate metal or fixed charge, and the layer was put at the interface by hand. The potentials have no explicit long-range electrostatics. PET-MAD's energies favour large dipoles more than r²SCAN's do, so it probably exaggerates differences between layers. The slab's free faces can set its gap. The melt's height is fixed by an assumed volume for each oxide, which the added thickness mostly repeats.", "note": "This is one small glass. Its step scatters from glass to glass by 0.6 to 1.2 V, depending on the layer, so only the mean of many is a prediction. A state's shares are of its weight inside VASP's PAW spheres, and another division would give other shares.", "zero_of_the_shifts": "The blank only adds HfO₂ to HfO₂, which should shift nothing, yet its vacuum step lies 0.26 ± 0.05 V from that of the stack with no layer, for an unknown cause. So the zero of these shifts is unsure by about that much, and those from the blank were mostly more negative than the measured ones. This layer's mean shift is negative from the blank and positive from the stack with no layer, so the calculation doesn't show which way it moves a threshold.", "threshold_shift_of_all_cells_V": {"mean": -0.079, "standard_error": 0.065, "cells": 127, "mean_from_the_stack_with_no_layer": 0.186}, "r2SCAN": {"vacuum_step_hafnia_less_silica_eV": -1.636, "slab_gap_eV": 0.896, "highest_filled_state_shares": {"O": 0.97, "Si": 0.01, "Hf": 0.0, "U": 0.0, "Yb": 0.02}, "lowest_empty_state_shares": {"O": 0.03, "Si": 0.0, "Hf": 0.0, "U": 0.97, "Yb": 0.0}, "threshold_shift_V": 0.686, "largest_force_left_eV_per_angstrom": 0.262, "dopants": {"U": {"effective_coordination_number": 4.55, "oxygen_bond_angstrom": 2.029, "share_of_its_oxygens_on_Si": 0.07, "share_of_its_oxygens_on_Hf": 0.83}, "Yb": {"effective_coordination_number": 5.34, "oxygen_bond_angstrom": 2.202, "share_of_its_oxygens_on_Si": 0.25, "share_of_its_oxygens_on_Hf": 0.67}}, "Si_O_Si_bridges": 43, "oxygens_on_one_Si": 10, "O_O_bonds": 0}, "structure_from_the_learned_potentials": {"cell_angstrom": [10.5, 10.5, 30.0], "elements": "O O O O Si O O Si O O O Si O O Si O O Si O O O O O O O O O O Si O Si O Si O O Si O Si O O O O Si O Si O O Si O O Si Si Si O O Si O O O O O Si Si O Si Si O Si Si Si O O O O O O O O O O Hf Hf Hf Hf Hf O Hf O O Hf Hf O O O O O O O O Hf O O O Hf Hf O Hf O O Hf Hf O Hf O O Hf O O O O O O Hf O O Hf Hf Hf O O Hf Hf Hf O Hf O O O O O O O O O U O O O O O O U O U Yb O O O O O O O U O O Yb U O O U O O O", "tags": "01000010101100001000110010110110011101110110101010101000111111100011011021212121222121112212122222112212122111122221211112211211211122221111122111111111111111111111111111111", "positions_angstrom": [[1.927, 1.31, 7.553], [6.174, 6.896, 11.701], [3.949, 4.829, 5.782], [0.362, 1.265, 5.432], [1.901, 1.433, 5.92], [4.692, 8.739, 5.297], [1.831, 2.905, 17.849], [2.369, 4.428, 5.911], [4.207, 10.074, 19.116], [0.579, 6.617, 7.355], [8.38, 7.728, 13.076], [8.539, 9.268, 12.603], [9.398, 4.539, 7.133], [5.057, 4.369, 7.982], [8.849, 8.543, 5.977], [2.846, 0.21, 5.405], [1.781, 8.598, 11.288], [0.757, 1.27, 8.669], [10.086, 7.746, 5.256], [2.122, 8.178, 5.776], [1.009, 0.044, 9.709], [8.448, 5.592, 11.513], [7.41, 8.107, 5.344], [7.438, 3.297, 8.358], [5.371, 3.213, 10.232], [5.612, 6.641, 6.591], [4.981, 7.807, 9.364], [1.965, 4.511, 13.648], [5.364, 5.053, 6.551], [10.431, 3.97, 11.649], [2.975, 4.704, 12.384], [6.166, 9.104, 7.416], [8.04, 3.655, 6.881], [2.832, 6.219, 11.866], [10.358, 5.266, 9.437], [8.641, 8.688, 9.044], [9.86, 1.13, 7.865], [0.493, 9.342, 10.653], [7.008, 5.542, 13.805], [0.784, 2.539, 9.658], [2.357, 2.89, 5.358], [8.095, 10.206, 9.348], [6.213, 6.979, 10.074], [6.804, 4.389, 6.07], [1.027, 2.877, 11.228], [1.598, 4.3, 7.367], [0.275, 6.571, 11.732], [5.981, 8.136, 6.108], [0.863, 1.676, 12.289], [1.528, 5.65, 5.157], [7.501, 6.434, 12.553], [9.491, 1.085, 6.277], [6.133, 4.004, 9.12], [8.904, 10.156, 5.826], [3.611, 9.394, 7.603], [0.962, 7.053, 5.838], [1.547, 7.641, 13.789], [10.088, 8.414, 9.704], [7.586, 7.718, 9.704], [3.964, 5.19, 18.786], [10.2, 7.264, 16.126], [6.907, 0.042, 10.446], [1.637, 7.268, 12.235], [8.875, 8.168, 7.551], [4.966, 9.235, 8.494], [0.256, 5.11, 7.871], [6.528, 5.504, 9.559], [9.968, 5.382, 11.024], [3.306, 9.262, 6.004], [2.191, 3.726, 15.046], [5.456, 10.329, 9.62], [8.444, 2.309, 6.057], [2.574, 6.56, 24.781], [2.6, 5.315, 21.157], [2.569, 1.31, 24.784], [2.526, 10.48, 21.205], [6.071, 9.0, 24.84], [6.037, 0.389, 21.155], [4.318, 1.35, 22.83], [1.169, 5.379, 19.078], [9.572, 5.188, 23.31], [4.322, 2.603, 24.414], [0.823, 7.852, 24.412], [10.481, 1.145, 13.983], [7.82, 7.853, 24.411], [9.449, 6.456, 18.541], [0.415, 5.778, 17.167], [6.508, 0.749, 18.555], [7.821, 1.352, 22.829], [0.822, 2.602, 24.412], [0.864, 6.618, 20.666], [2.572, 9.0, 24.843], [9.625, 0.361, 21.197], [0.823, 4.074, 23.023], [0.818, 1.351, 22.828], [2.572, 3.751, 24.841], [9.57, 6.557, 24.782], [7.819, 6.602, 22.827], [7.272, 5.003, 18.613], [9.359, 8.448, 18.206], [6.07, 6.559, 24.782], [9.572, 3.748, 24.835], [5.786, 5.301, 21.057], [2.574, 10.438, 23.315], [9.143, 4.444, 19.431], [6.071, 1.31, 24.784], [6.071, 5.189, 23.311], [2.062, 4.884, 16.203], [3.251, 9.21, 15.841], [2.562, 3.891, 19.517], [0.874, 1.324, 20.78], [7.821, 9.325, 23.024], [6.072, 10.439, 23.314], [9.572, 8.997, 24.835], [6.072, 3.75, 24.838], [1.318, 8.497, 15.569], [4.319, 6.6, 22.825], [8.773, 2.476, 14.01], [4.513, 2.638, 19.318], [8.675, 10.336, 13.836], [3.406, 1.058, 16.925], [4.321, 4.073, 23.024], [4.321, 7.851, 24.412], [9.229, 1.127, 18.534], [9.502, 1.112, 15.958], [7.822, 2.603, 24.412], [3.848, 6.18, 16.857], [7.871, 0.802, 20.297], [4.322, 9.323, 23.025], [4.28, 6.163, 14.97], [5.44, 4.601, 14.545], [4.166, 1.038, 20.637], [9.573, 10.438, 23.312], [0.825, 9.325, 23.025], [2.572, 5.188, 23.311], [7.821, 4.075, 23.023], [1.362, 0.64, 18.975], [2.615, 2.495, 20.924], [4.9, 7.628, 17.837], [0.402, 9.451, 17.285], [1.276, 10.358, 14.692], [9.572, 1.306, 24.784], [0.82, 6.599, 22.827], [5.264, 4.546, 16.652], [7.493, 1.477, 14.985], [0.135, 2.975, 19.876], [2.855, 7.685, 20.206], [5.768, 8.068, 20.276], [6.077, 2.637, 13.955], [3.94, 0.676, 13.353], [1.092, 2.516, 15.2], [6.006, 9.33, 18.302], [7.179, 2.765, 16.742], [4.511, 6.623, 20.52], [2.134, 9.179, 18.711], [7.746, 2.877, 19.836], [2.087, 7.255, 17.219], [9.849, 4.001, 17.503], [4.505, 4.341, 12.729], [0.368, 8.316, 19.745], [2.549, 3.501, 11.341], [7.483, 8.613, 17.217], [0.185, 1.867, 17.575], [9.978, 9.704, 11.899], [9.751, 5.424, 21.098], [5.12, 2.288, 11.996], [6.158, 3.464, 18.294], [3.65, 3.03, 15.001], [8.072, 9.4, 19.501], [3.569, 0.681, 15.181], [7.243, 9.48, 11.667], [6.058, 0.387, 15.648], [6.846, 1.376, 11.293]]}, "structure_after_r2SCAN": {"cell_angstrom": [10.5, 10.5, 30.0], "elements": "O O O O Si O O Si O O O Si O O Si O O Si O O O O O O O O O O Si O Si O Si O O Si O Si O O O O Si O Si O O Si O O Si Si Si O O Si O O O O O Si Si O Si Si O Si Si Si O O O O O O O O O O Hf Hf Hf Hf Hf O Hf O O Hf Hf O O O O O O O O Hf O O O Hf Hf O Hf O O Hf Hf O Hf O O Hf O O O O O O Hf O O Hf Hf Hf O O Hf Hf Hf O Hf O O O O O O O O O U O O O O O O U O U Yb O O O O O O O U O O Yb U O O U O O O", "tags": "01000010101100001000110010110110011101110110101010101000111111100011011021212121222121112212122222112212122111122221211112211211211122221111122111111111111111111111111111111", "positions_angstrom": [[1.927, 1.31, 7.553], [6.252, 6.988, 11.75], [3.949, 4.829, 5.782], [0.362, 1.265, 5.432], [1.901, 1.433, 5.92], [4.692, 8.739, 5.297], [2.259, 2.892, 17.671], [2.369, 4.428, 5.911], [4.629, 10.154, 18.881], [0.579, 6.617, 7.355], [8.506, 7.755, 13.039], [8.595, 9.299, 12.591], [9.398, 4.539, 7.133], [5.057, 4.369, 7.982], [8.849, 8.543, 5.977], [2.846, 0.21, 5.405], [1.799, 8.571, 11.232], [0.757, 1.27, 8.669], [10.086, 7.746, 5.256], [2.122, 8.178, 5.776], [0.967, 0.007, 9.677], [8.518, 5.646, 11.444], [7.41, 8.107, 5.344], [7.438, 3.297, 8.358], [5.294, 2.948, 10.065], [5.612, 6.641, 6.591], [4.954, 7.807, 9.39], [2.196, 4.468, 13.581], [5.364, 5.053, 6.551], [10.43, 3.91, 11.647], [3.153, 4.701, 12.283], [6.166, 9.104, 7.416], [8.04, 3.655, 6.881], [3.03, 6.238, 11.809], [10.404, 5.239, 9.438], [8.61, 8.603, 9.05], [9.86, 1.13, 7.865], [0.497, 9.34, 10.664], [7.196, 5.532, 13.756], [0.809, 2.532, 9.649], [2.357, 2.89, 5.358], [8.118, 10.142, 9.269], [6.156, 6.936, 10.11], [6.804, 4.389, 6.07], [1.106, 2.913, 11.187], [1.598, 4.3, 7.367], [0.429, 6.453, 11.729], [5.981, 8.136, 6.108], [1.045, 1.699, 12.247], [1.528, 5.65, 5.157], [7.608, 6.475, 12.51], [9.491, 1.085, 6.277], [6.087, 3.92, 9.119], [8.904, 10.156, 5.826], [3.611, 9.394, 7.603], [0.962, 7.053, 5.838], [1.666, 7.577, 13.706], [9.981, 8.365, 9.884], [7.527, 7.583, 9.584], [4.327, 5.206, 18.623], [10.459, 7.34, 16.092], [6.989, 0.047, 10.373], [1.771, 7.218, 12.15], [8.875, 8.168, 7.551], [4.966, 9.235, 8.494], [0.256, 5.11, 7.871], [6.319, 5.369, 9.814], [10.034, 5.34, 11.012], [3.306, 9.262, 6.004], [2.414, 3.678, 14.971], [5.507, 10.318, 9.628], [8.444, 2.309, 6.057], [3.006, 6.553, 24.546], [3.001, 5.353, 20.943], [3.002, 1.304, 24.549], [2.948, 10.505, 20.972], [6.503, 8.993, 24.605], [6.464, 0.381, 20.914], [4.75, 1.343, 22.595], [1.584, 5.463, 18.868], [10.004, 5.182, 23.075], [4.754, 2.596, 24.179], [1.255, 7.845, 24.177], [10.563, 1.043, 13.797], [8.252, 7.846, 24.176], [9.84, 6.428, 18.437], [0.748, 5.792, 17.018], [6.994, 0.752, 18.36], [8.253, 1.346, 22.594], [1.254, 2.595, 24.178], [1.245, 6.667, 20.462], [3.004, 8.994, 24.608], [10.05, 0.396, 20.982], [1.255, 4.067, 22.789], [1.25, 1.345, 22.593], [3.004, 3.745, 24.606], [10.002, 6.55, 24.547], [8.251, 6.596, 22.592], [7.728, 5.092, 18.27], [9.761, 8.422, 18.002], [6.502, 6.552, 24.547], [10.004, 3.741, 24.6], [6.158, 5.269, 20.712], [3.006, 10.432, 23.08], [9.6, 4.413, 19.268], [6.503, 1.303, 24.549], [6.503, 5.182, 23.076], [2.361, 4.886, 16.09], [3.56, 9.09, 15.292], [2.858, 3.907, 19.313], [1.276, 1.394, 20.589], [8.253, 9.319, 22.789], [6.504, 10.432, 23.079], [10.004, 8.99, 24.6], [6.504, 3.744, 24.604], [1.551, 8.511, 15.401], [4.751, 6.593, 22.59], [8.961, 2.41, 14.025], [4.982, 2.609, 19.012], [8.674, 10.332, 13.867], [3.14, 0.654, 16.716], [4.753, 4.067, 22.789], [4.753, 7.844, 24.177], [9.676, 1.376, 18.503], [9.743, 1.033, 15.926], [8.254, 2.596, 24.177], [4.149, 6.243, 16.67], [8.304, 0.85, 20.101], [4.754, 9.317, 22.79], [4.496, 6.135, 14.791], [5.652, 4.569, 14.436], [4.589, 1.041, 20.432], [10.005, 10.432, 23.077], [1.257, 9.318, 22.79], [3.004, 5.182, 23.076], [8.253, 4.068, 22.788], [1.667, 0.662, 18.817], [3.093, 2.496, 20.664], [5.196, 7.7, 17.612], [0.737, 9.541, 17.116], [1.45, 10.36, 14.522], [10.004, 1.3, 24.55], [1.253, 6.593, 22.592], [5.565, 4.632, 16.524], [7.642, 1.473, 15.082], [0.691, 3.148, 19.806], [3.225, 7.74, 20.024], [6.166, 8.062, 20.021], [6.313, 2.6, 13.958], [4.246, 0.644, 13.16], [1.248, 2.512, 15.102], [6.439, 9.364, 18.13], [7.387, 2.805, 16.656], [4.853, 6.651, 20.308], [2.54, 9.266, 18.52], [8.073, 3.012, 19.692], [2.405, 7.338, 17.002], [10.291, 3.986, 17.373], [4.676, 4.263, 12.633], [0.763, 8.34, 19.51], [2.584, 3.614, 11.21], [7.87, 8.578, 17.034], [0.631, 1.779, 17.279], [10.086, 9.827, 11.996], [10.172, 5.443, 20.903], [5.346, 2.221, 11.934], [6.449, 3.739, 18.294], [3.845, 2.913, 14.972], [8.48, 9.447, 19.275], [3.756, 0.562, 14.977], [7.347, 9.49, 11.604], [6.122, 0.355, 15.705], [7.09, 1.402, 11.188]]}, "run_times": ["melt and quench of 2 cells with the learned potential PET-MAD, 64 runs (173 atoms): 2,969 to 5,810 s each on 4 vCPUs (AMD EPYC, Intel Xeon).", "r²SCAN relaxation in VASP, 127 runs (173 atoms): 1,730 to 6,597 s each on 16 vCPUs (AMD EPYC, Intel Xeon).", "HSE06 single point in VASP, 4 runs (173 atoms): 1,782 to 3,195 s each on 16 vCPUs (AMD EPYC, Intel Xeon).", "r²SCAN relaxation in VASP, with no result as it passed its time limit: 24,004 s on 16 vCPUs (Intel Xeon)."]}